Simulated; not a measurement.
{"material": "W(110) on Ta-ended Ta₂N(0001) (ε-Fe₂N structure)", "family": "metal films on conducting carbides and nitrides", "design": {"metal": "W(110)", "substrate": "Ta2N(0001):Ta"}, "interface": "W(110) on Ta-ended Ta₂N(0001) (ε-Fe₂N structure)", "metal_structure": "bcc", "model": "A clean film on a clean face, at 0 K. It is strained to a common cell with at least six of its atoms to a layer, and never to a smaller one or a multiple of that, even where the two lattices match, so it usually meets the face at many different sites. The work of adhesion is the work to part them, or twice the metal's surface energy if that is less. The contact angle follows from it by the Young–Dupré equation.", "method": "r²SCAN+rVV10 with PAW at 450 eV, in the DFT code. The learned potential PET-MAD searched for the face's reconstruction and the film's placing, and DFT relaxed the lowest that it found, with the ceramic's lower half held and the film's outer layers rigid. There is no dipole correction. Each material's crystal and surface energy, and an insulator's band edges, were calculated once beforehand, and aren't among this design's timed runs.", "check_against_measurements": {"summary": "The work of adhesion was compared with published wetting, mostly read at second hand (Samsonov 1980, Xiao 1996, Nicholas 1998, Frage 2002, and others). Nearly all is of liquid drops, whose works were divided by 0.78, the median ratio of the liquids' measured tensions to the calculated surface energies. Only six pairs on these crystals were scored, too few for a verdict. Changes between Ag, Cu, Co and Ni on TiN were 0.89 J/m² off, against 1.68 for predicting none. The one change of substrate was 2.7 J/m² off, against a single doubtful angle for Co on ZrN, so the least change is supported only for a change of metal. On TiN and TiC, Ag, Cu, Co and Sn came out 0.5 to 1.2 J/m² too high. Pairs that reacted in the laboratory or were disputed were left out, though some are allowed here, such as Co on TiC. The angle was not scored, and the height is unchecked. Those six are all on the rock salt structure. Two that were found later, Cu on Mo₂C and Ag on Ti₂SnC, were missed by 0.1 and 0.2 J/m². The second was calculated to wet fully, so its value is just twice silver's surface energy. The other structures are unchecked, as are films of Sb, Bi and compounds.", "properties": {"work of adhesion": {"bar": "missed, with an error in a change of 1.30 J/m² where at most 0.45 was allowed, on 4 independent changes where 8 were needed", "least_change_taken_as_resolved": "1.5 J/m²"}}}, "warnings": ["This face's ending names its highest atoms, or an ionic crystal's highest cation, which needn't make up its whole outer plane."], "work_of_adhesion_J_per_m2": 6.84, "work_to_part_J_per_m2": 6.84, "work_to_part_before_sides_relax_J_per_m2": 7.07, "work_to_part_by_PET_MAD_J_per_m2": 6.3, "given_back_as_sides_relax_J_per_m2": {"film": 0.09, "ceramic": 0.15}, "contact_angle_degrees": 42, "metal_surface_energy_J_per_m2": 3.91, "ceramic_surface_energy_mean_of_both_faces_J_per_m2": 3.24, "first_layer_above_highest_ceramic_atom_angstrom": 2.27, "first_layer_to_nearest_ceramic_atom": {"W–Ta": {"least_angstrom": 2.72, "mean_angstrom": 2.76, "film_atoms": 10, "film_atoms_near_the_least": 10, "near_means_within_angstrom": 0.35}, "W–N": {"least_angstrom": 3.63, "mean_angstrom": 4.08, "film_atoms": 10, "film_atoms_near_the_least": 4, "near_means_within_angstrom": 0.35}}, "in_the_top_angstrom_of_a_cell_of_the_bare_face": "3 Ta", "area_angstrom2": 72.4, "film_principal_strains": [0.0226, 0.0019], "angle_as_laid_between_film_shortest_in_plane_bond_and_face_shortest_repeat_degrees": 19.1, "k_mesh": [5, 2, 1], "crystals": ["Ta₂N is indexed in P-31m, with a = 5.279 Å, c = 4.921 Å, as DFT relaxed it. It started from the Materials Project's entry mp-1079438, which PET-MAD relaxed first."], "structure_relaxed_by_PET_MAD": {"cell_angstrom": [[5.279, 0.0, 0.0], [-2.639, 13.715, 0.0], [0.0, 0.0, 28.322]], "elements": ["Ta", "Ta", "Ta", "Ta", "Ta", "Ta", "Ta", "Ta", "Ta", "N", "N", "N", "Ta", "Ta", "Ta", "Ta", "Ta", "Ta", "Ta", "Ta", "Ta", "N", "N", "N", "N", "N", "N", "Ta", "Ta", "Ta", "Ta", "Ta", "Ta", "Ta", "Ta", "Ta", "N", "N", "N", "Ta", "Ta", "Ta", "Ta", "Ta", "Ta", "Ta", "Ta", "Ta", "N", "N", "N", "N", "N", "N", "W", "W", "W", "W", "W", "W", "W", "W", "W", "W", "W", "W", "W", "W", "W", "W", "W", "W", "W", "W", "W", "W", "W", "W", "W", "W", "W", "W", "W", "W", "W", "W", "W", "W", "W", "W", "W", "W", "W", "W"], "positions_angstrom": [[2.054, 6.261, 13.831], [-0.88, 10.698, 13.818], [4.088, 1.455, 13.832], [-0.666, 7.706, 13.883], [1.6, 12.177, 13.844], [1.635, 3.105, 13.799], [1.848, 9.265, 13.804], [1.502, -0.058, 13.904], [-0.754, 4.661, 13.826], [0.043, 9.18, 12.541], [-2.753, 13.719, 12.552], [2.706, 4.571, 12.629], [0.887, 7.629, 11.36], [-1.825, 12.198, 11.377], [3.549, 3.08, 11.364], [3.54, 6.074, 11.339], [0.854, 10.641, 11.309], [0.85, 1.526, 11.423], [-1.735, 9.125, 11.362], [3.461, -0.004, 11.351], [0.966, 4.592, 11.361], [2.646, 7.616, 10.102], [-0.041, 12.192, 10.106], [0.023, 3.056, 10.117], [0.023, 6.094, 10.105], [2.646, 10.66, 10.103], [2.618, 1.544, 10.118], [1.76, 6.095, 8.859], [-0.879, 10.667, 8.859], [4.4, 1.523, 8.859], [-0.879, 7.62, 8.859], [1.76, 12.192, 8.859], [1.76, 3.049, 8.859], [1.759, 9.143, 8.859], [1.759, 0.0, 8.859], [4.398, 4.572, 8.859], [0.0, 9.143, 7.675], [-2.639, 13.715, 7.675], [2.64, 4.571, 7.675], [0.904, 7.578, 6.427], [-1.736, 12.15, 6.427], [3.543, 3.007, 6.427], [3.543, 6.136, 6.427], [0.903, 10.707, 6.427], [0.903, 1.564, 6.427], [3.474, 9.143, 6.427], [3.474, -0.0, 6.427], [0.834, 4.572, 6.427], [2.64, 7.62, 5.5], [0.001, 12.191, 5.5], [0.001, 3.048, 5.5], [0.0, 6.095, 5.5], [2.64, 10.667, 5.5], [2.64, 1.524, 5.5], [3.814, 5.86, 16.206], [6.771, 4.477, 16.188], [3.324, 8.578, 16.106], [6.188, 7.205, 16.147], [2.917, 11.35, 16.106], [5.764, 9.966, 16.118], [2.45, 14.09, 16.19], [5.347, 12.718, 16.145], [1.838, 16.82, 16.134], [4.797, 15.451, 16.198], [5.348, 5.161, 18.383], [2.99, 3.793, 18.396], [4.821, 7.914, 18.367], [2.442, 6.543, 18.374], [4.322, 10.645, 18.352], [1.929, 9.281, 18.354], [3.813, 13.383, 18.375], [1.434, 12.013, 18.361], [3.275, 16.136, 18.397], [0.911, 14.764, 18.378], [3.92, 5.847, 20.587], [6.824, 4.476, 20.587], [3.393, 8.59, 20.587], [6.296, 7.219, 20.587], [2.865, 11.333, 20.587], [5.768, 9.962, 20.587], [2.337, 14.076, 20.587], [5.24, 12.705, 20.587], [1.809, 16.819, 20.587], [4.712, 15.448, 20.587], [5.372, 5.161, 22.822], [2.997, 3.79, 22.822], [4.844, 7.904, 22.822], [2.469, 6.533, 22.822], [4.316, 10.647, 22.822], [1.941, 9.276, 22.822], [3.789, 13.39, 22.822], [1.413, 12.019, 22.822], [3.261, 16.133, 22.822], [0.885, 14.762, 22.822]]}, "structure_relaxed_by_DFT": {"cell_angstrom": [[5.279, 0.0, 0.0], [-2.639, 13.715, 0.0], [0.0, 0.0, 28.322]], "elements": ["Ta", "Ta", "Ta", "Ta", "Ta", "Ta", "Ta", "Ta", "Ta", "N", "N", "N", "Ta", "Ta", "Ta", "Ta", "Ta", "Ta", "Ta", "Ta", "Ta", "N", "N", "N", "N", "N", "N", "Ta", "Ta", "Ta", "Ta", "Ta", "Ta", "Ta", "Ta", "Ta", "N", "N", "N", "Ta", "Ta", "Ta", "Ta", "Ta", "Ta", "Ta", "Ta", "Ta", "N", "N", "N", "N", "N", "N", "W", "W", "W", "W", "W", "W", "W", "W", "W", "W", "W", "W", "W", "W", "W", "W", "W", "W", "W", "W", "W", "W", "W", "W", "W", "W", "W", "W", "W", "W", "W", "W", "W", "W", "W", "W", "W", "W", "W", "W"], "positions_angstrom": [[2.05, 6.278, 13.784], [-0.899, 10.713, 13.784], [4.129, 1.505, 13.783], [-0.673, 7.713, 13.848], [1.597, 12.176, 13.804], [1.645, 3.095, 13.765], [1.862, 9.267, 13.78], [1.558, -0.026, 13.834], [-0.709, 4.686, 13.788], [0.046, 9.183, 12.535], [-2.745, 13.715, 12.535], [2.718, 4.581, 12.607], [0.899, 7.606, 11.365], [-1.804, 12.172, 11.386], [3.546, 3.066, 11.372], [3.558, 6.102, 11.344], [0.875, 10.658, 11.329], [0.861, 1.537, 11.404], [-1.754, 9.117, 11.37], [3.457, -0.01, 11.361], [0.931, 4.587, 11.364], [2.648, 7.618, 10.103], [-0.03, 12.19, 10.117], [0.017, 3.05, 10.121], [0.021, 6.097, 10.1], [2.65, 10.658, 10.111], [2.621, 1.538, 10.129], [1.76, 6.095, 8.859], [-0.879, 10.667, 8.859], [4.4, 1.523, 8.859], [-0.879, 7.62, 8.859], [1.76, 12.192, 8.859], [1.76, 3.049, 8.859], [1.759, 9.143, 8.859], [1.759, 0.0, 8.859], [4.398, 4.572, 8.859], [0.0, 9.143, 7.675], [-2.639, 13.715, 7.675], [2.64, 4.571, 7.675], [0.904, 7.578, 6.427], [-1.736, 12.15, 6.427], [3.543, 3.007, 6.427], [3.543, 6.136, 6.427], [0.903, 10.707, 6.427], [0.903, 1.564, 6.427], [3.474, 9.143, 6.427], [3.474, -0.0, 6.427], [0.834, 4.572, 6.427], [2.64, 7.62, 5.5], [0.001, 12.191, 5.5], [0.001, 3.048, 5.5], [0.0, 6.095, 5.5], [2.64, 10.667, 5.5], [2.64, 1.524, 5.5], [3.815, 5.85, 16.16], [6.765, 4.493, 16.159], [3.317, 8.586, 16.075], [6.186, 7.21, 16.111], [2.914, 11.363, 16.08], [5.76, 9.973, 16.081], [2.428, 14.109, 16.137], [5.334, 12.727, 16.118], [1.819, 16.822, 16.099], [4.768, 15.456, 16.162], [5.343, 5.168, 18.335], [2.985, 3.797, 18.348], [4.818, 7.923, 18.312], [2.438, 6.554, 18.325], [4.313, 10.652, 18.3], [1.925, 9.288, 18.302], [3.81, 13.388, 18.322], [1.426, 12.018, 18.31], [3.268, 16.144, 18.353], [0.906, 14.769, 18.326], [3.914, 5.855, 20.536], [6.818, 4.484, 20.536], [3.387, 8.598, 20.536], [6.29, 7.226, 20.536], [2.859, 11.341, 20.536], [5.762, 9.97, 20.536], [2.331, 14.084, 20.536], [5.234, 12.712, 20.536], [1.803, 16.827, 20.536], [4.706, 15.456, 20.536], [5.366, 5.169, 22.771], [2.991, 3.798, 22.771], [4.838, 7.912, 22.771], [2.463, 6.541, 22.771], [4.31, 10.655, 22.771], [1.935, 9.284, 22.771], [3.783, 13.398, 22.771], [1.407, 12.027, 22.771], [3.255, 16.141, 22.771], [0.879, 14.77, 22.771]]}, "notes_on_the_results": {"warnings": ["The ceramic itself would cleave for less than the work of adhesion, at 6.48 J/m²."]}, "run_times": ["search of a film's placings with PET-MAD (94 atoms): 38 s on 16 vCPUs (Intel Xeon).", "r²SCAN+rVV10 relaxation of a slab, 5 runs (40 to 94 atoms): 48 to 254 s each on 16 vCPUs (Intel Xeon)."]}